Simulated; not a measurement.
{"step": "N–H + H in a bond of the channel → bare N + H₂, in a cell of charge +1", "site": "a dangling bond on N, backed by two Si", "place": "1.9 Å into the amorphous SiO₂ from interface 2, Si(001) under nitrided SiO₂", "stack": "nitrided SiO₂ on Si(001)", "series": ["H that takes the H off one passivated site (at H146, a dangling bond on N, backed by two Si) in a stack of nitrided SiO₂ on Si(001), by that H"], "model": "The clean cell has 262 atoms and is 12.2 × 12.2 Å in the plane. It repeats 18 Å of Si and 12 Å of amorphous SiO₂, with no vacuum. In the plane the Si has r²SCAN's lattice constant (a = 5.444 Å). The film is one small, fully bonded network of about 2.3 g/cm³, which stands in for the glass. It has six N atoms near interface 1 and three near interface 2, but its band edges and permittivity are taken as the pure oxide's. The channel's atoms with one, two and three bonds to O or N number 4, 4 and 2 at interface 1, and 4, 6 and 1 at interface 2. The cell is one of 48 networks that were annealed by switching bonds under a model of springs, with five H atoms on chosen sorts of site. The learned potential PET-MAD relaxed the lowest, and r²SCAN chose among eight for a low energy, a clean gap, a small field in the channel and a usual density. The cell was aged until 47 anneals and pushes with PET-MAD proposed nothing that r²SCAN put 0.01 eV lower. r²SCAN then relaxed its atoms and its period. A real interface has many local structures, and this is only one.", "method": "Plane-wave PAW DFT in our DFT code, with waves that fade out about a cutoff of 510 eV and end at 561, the one k-point (¼, ¼, ¼) and 0.01 eV of Gaussian smearing. A model of springs sketched routes for this step, with its possible partners and the sides from which they meet. PET-MAD and another learned potential followed those, and proposed 2 routes. The meta-GGA r²SCAN took a single point at each one's top, and relaxed the ends of each, with all atoms free in a fixed lattice. It ran a climbing-image nudged elastic band of five inner images on 1 of them. The values in the screened hybrid HSE06 and the double range-separated hybrid HISS are single points on r²SCAN's structures. A charge's periodic images are removed by this study's own solution of Komsa and Pasquarello's model for layered dielectrics. A band edge is the bulk's in the same functional, lined up by the potential in its layer. Every functional's start, top and end were solved with a search for lower electronic states. This is one step at one site of one model, and another mechanism can be lower. The energies have no vibrations, tunnelling or temperature.", "known_errors": "Against 10 measured activation energies of H₂'s reaction with dangling bonds and of the H's loss, with zero-point terms, HSE06 was 0.35 eV off on average (16% of their size). That missed our marks, but beat predicting no change between like cases. The others' mean misses were: HISS 0.36 eV (17%), r²SCAN 0.39 eV (18%). At the Si and Ge of a channel, its barriers counted from H₂ in the gas were on average 0.33 eV too low (21%), and its energies to free an H atom 0.48 eV too high (18%). Some of the measured barriers count from H₂ dissolved in the oxide, which could move that first error by 0.1 eV (6%) either way. Those are all in Si, SiGe, SiC or SiO₂, and no other material's, passivant's or step's energy was checked. In 162 cases drawn at random, a wider search from another seed found a top over 0.1 eV lower in r²SCAN for 11, by up to 1.05 eV (65% of its barrier). In 124 cases, VASP's r²SCAN barrier on the same structures differed by 0.01 eV on average (0.9%).", "notes": ["In r²SCAN the end's H₂ is stretched, so it is bound to the site and not free.", "In r²SCAN the program warned that an end may lie above its minimum, which would make the barrier from it too low.", "In r²SCAN the path from the end has to climb at least 1.69 eV out of a well past the top, which is more than its barrier. So no rate is given that way.", "In r²SCAN the path passes a well of at least 1.69 eV, so it is more than one step, and only one of its tops was climbed.", "In r²SCAN the path dips at least 0.79 eV under its start on that side of the top, so the barrier from that dip is higher.", "The hybrids' values are single points on r²SCAN's path.", "In r²SCAN another route's start, with the reactants placed otherwise, lies 0.24 eV under this one's, so the barrier from there is that much higher.", "In HSE06, HISS and r²SCAN the top has two holes in the stack's own bands, or on atoms further from the site. Its energy then may depend on this thin cell, so no barrier or reaction energy uses it.", "In HSE06, HISS and r²SCAN the end has two holes in the stack's own bands, or on atoms further from the site. Its energy then may depend on this thin cell, so no barrier or reaction energy uses it."], "conventions": "The reaction energy is the end's less the start's. Each is this route's own local minimum, with the reactants or the products side by side, and their lowest form can lie well under it. Atoms keep their numbers in the clean stack, but for added ones and the site's own H, which follow those, and z runs across the layers. Each near atom is given in one periodic image, so a bond may cross the cell's edge. An IAO charge is an atom's charge in our DFT code's intrinsic atomic orbitals. This thin cell's gap is wider than the bulk's, so it can hold a carrier on atoms that it would leave in a thick layer.", "bonds_in_r²SCAN": {"broken": ["Si17–H264", "Si28–H264", "N145–H263"], "formed": ["Si17–Si28", "H263–H264"]}, "paths": {"r²SCAN": {"distance_along_it_angstrom": [0.0, 2.84, 5.15, 7.61, 10.37, 13.77, 14.61], "uncorrected_energy_eV": [0.0, -0.18, 0.89, -0.79, -0.42, 2.79, 2.59], "lengths_angstrom": {"Si4–H264": [3.24, 4.23, 2.4, 2.63, 4.36, 2.5, 2.66], "Si17–Si28": [3.03, 2.35, 2.39, 2.35, 2.34, 2.36, 2.35], "Si17–H264": [1.57, 3.48, 2.49, 3.48, 3.93, 2.21, 2.83], "Si28–H264": [1.63, 2.66, 1.92, 4.01, 3.17, 2.84, 3.27], "N145–H263": [1.01, 1.01, 1.01, 1.02, 1.01, 2.54, 2.62], "H263–H264": [5.05, 4.24, 4.06, 1.58, 3.55, 0.75, 0.78]}}}, "hydrogen's_vibrations_in_r²SCAN": {"moving_atoms_with_all_others_held": ["H263", "H264"], "harmonic_modes_per_cm": {"start": [332, 372, 815, 1127, 1963, 3433], "top": ["480i", 461, 509, 676, 809, 4130], "end": [475, 604, 779, 801, 1066, 3641]}, "zero_point_energy_to_add_eV": {"barrier": {"H": -0.09, "D": -0.064}, "reverse_barrier": {"H": -0.048, "D": -0.034}, "reaction_energy": {"H": -0.042, "D": -0.03}}}, "electrons_in_HSE06": {"gap of Si, eV": 1.13, "start": {"iao_charges": {"H263": 0.33, "H264": -0.1, "N145": -1.07, "Si4": 1.09, "Si17": 0.01}, "localised orbitals over the valence edge of Si": [{"eV": 1.17, "spin": "both", "filling": 0.0, "largest_shares": {"Si28": 0.15, "Si17": 0.12, "H264": 0.07, "Si23": 0.03}}]}, "top": {"iao_charges": {"H263": 0.01, "H264": 0.01, "N145": -1.23, "Si4": 1.11, "Si17": -0.17}}, "end": {"iao_charges": {"H263": -0.09, "H264": 0.07, "N145": -1.21, "Si4": 1.11, "Si17": -0.16}}}, "ends_in_r²SCAN": {"start": [{"atom": "H263", "bonds_angstrom": {"N145": 1.013}}, {"atom": "H264", "bonds_angstrom": {"Si17": 1.575, "Si28": 1.63}, "bond_angles_degrees": [142.6]}, {"atom": "N145", "bonds_angstrom": {"H263": 1.013, "Si167": 1.705, "Si170": 1.707}, "bond_angles_degrees": [114.5, 114.7, 129.7]}, {"atom": "Si4", "bonds_angstrom": {"O188": 1.612, "O242": 1.631, "Si15": 2.322, "Si17": 2.334}, "bond_angles_degrees": [101.7, 102.0, 107.5, 110.5, 111.5, 123.4]}, {"atom": "Si17", "bonds_angstrom": {"H264": 1.575, "Si23": 2.307, "Si7": 2.327, "Si4": 2.334}, "bond_angles_degrees": [92.3, 105.5, 109.8, 110.3, 113.2, 121.5]}], "end": [{"atom": "H263", "bonds_angstrom": {"H264": 0.777}}, {"atom": "H264", "bonds_angstrom": {"H263": 0.777}}, {"atom": "N145", "bonds_angstrom": {"Si170": 1.64, "Si167": 1.642}, "bond_angles_degrees": [130.3]}, {"atom": "Si4", "bonds_angstrom": {"O242": 1.611, "O188": 1.619, "Si17": 2.348, "Si15": 2.35}, "bond_angles_degrees": [94.5, 108.1, 110.5, 110.7, 111.0, 121.3]}, {"atom": "Si17", "bonds_angstrom": {"Si23": 2.338, "Si4": 2.348, "Si28": 2.355, "Si7": 2.373}, "bond_angles_degrees": [101.7, 103.8, 107.7, 113.0, 115.1, 115.6]}]}, "near_atoms_in_r²SCAN_angstrom": {"start": {"H264": [-0.47, -0.43, 2.21], "H263": [-0.54, 1.0, -2.63], "Si17": [-1.82, -0.3, 1.41], "O193": [-0.52, -1.64, -1.22], "O188": [-0.36, 2.23, -0.06], "Si170": [0.63, -0.94, -2.13], "Si7": [-1.31, -2.15, 0.09], "Si4": [-1.86, 1.7, 0.2], "N145": [0.41, 0.73, -2.41], "O237": [2.04, -1.13, -1.32], "Si19": [2.26, 1.02, 1.27], "Si28": [0.69, 0.46, 2.95], "Si9": [1.16, 2.79, 0.12], "O242": [-2.47, 1.21, -1.23], "Si8": [3.09, -0.74, -0.12], "Si167": [1.58, 1.95, -2.66], "O224": [1.7, 3.0, -1.4], "O254": [-2.79, -2.7, -0.36], "O259": [0.55, -1.73, -3.53], "Si154": [-3.6, 0.55, -2.2], "O217": [-2.94, -0.73, -2.97], "O257": [2.99, 1.19, -2.73], "Si23": [-3.48, -0.84, 2.91], "Si37": [1.01, -1.44, 4.28], "Si15": [-2.77, 3.43, 1.46], "O261": [1.24, 2.83, -3.98], "O256": [-1.63, 1.65, -4.99], "O231": [0.11, -0.23, -5.65]}, "top, those over 0.1 Å from the start": {"H264": [0.0, 0.0, 0.0], "H263": [0.74, 0.11, 0.04], "Si17": [-1.53, -0.25, 1.57], "O193": [-0.52, -1.75, -1.28], "O188": [-0.45, 2.37, -0.03], "O237": [2.03, -1.24, -1.33], "Si28": [0.4, 0.36, 2.79], "O242": [-2.55, 1.18, -1.15], "Si167": [1.49, 1.87, -2.68], "O254": [-2.79, -2.62, -0.25], "O257": [3.03, 1.29, -2.75], "Si23": [-3.4, -0.81, 2.85]}, "end, those over 0.1 Å from the start": {"H264": [0.34, 0.36, -0.49], "H263": [0.36, 0.02, 0.21], "Si17": [-1.52, -0.24, 1.55], "O193": [-0.51, -1.78, -1.28], "O188": [-0.46, 2.42, -0.04], "O237": [2.05, -1.27, -1.33], "Si28": [0.4, 0.36, 2.78], "O242": [-2.54, 1.2, -1.16], "Si167": [1.5, 1.86, -2.65], "O254": [-2.78, -2.62, -0.25], "Si23": [-3.38, -0.81, 2.85]}}, "run_times": ["r²SCAN relaxation in our DFT code (262 atoms): 54 s on 16 vCPUs (AMD EPYC).", "r²SCAN single point with a search for lower states in our DFT code, 5 runs (261 to 263 atoms): 115 to 223 s each on 16 vCPUs (AMD EPYC).", "sketches of the reaction's routes from a model of springs, 2 runs: 3 to 4 s each on 2 vCPUs (AMD EPYC).", "searches for saddles and their ends with a learned potential, and not DFT, 2 runs (263 atoms): 47 to 78 s each on one shared H100.", "r²SCAN single point in our DFT code, 4 runs (263 atoms): 34 to 60 s each on 16 vCPUs (AMD EPYC, Intel Xeon).", "r²SCAN relaxation of a reaction's end in our DFT code, 13 runs (261 to 263 atoms): 60 to 327 s each on 16 vCPUs (AMD EPYC, Intel Xeon).", "search of the reaction's routes with the learned potential PET-MAD, 2 runs (263 atoms): 834 to 914 s each on 16 vCPUs (AMD EPYC).", "r²SCAN elastic band in our DFT code, 3 runs (263 atoms): 907 to 1,471 s each on 16 vCPUs (AMD EPYC).", "HSE06 single point with a search for lower states in our DFT code, 5 runs (261 to 263 atoms): 32 s each on one H200.", "HISS single point with a search for lower states in our DFT code, 5 runs (261 to 263 atoms): 46 to 56 s each on one H200.", "r²SCAN displacements of hydrogen in our DFT code, 3 runs (263 atoms): 240 to 327 s each on 16 vCPUs (AMD EPYC)."]}